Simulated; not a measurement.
{"formula": "LiRhZnSn", "space_group": "F-43m", "property": "Mössbauer parameters", "of": {"nucleus": "119Sn"}, "method": {"name": "r²SCAN", "program": "dft", "known_error": "In our tests its isomer shifts missed 27 measured ones by 0.12 mm/s on average, and its splittings were typically a quarter off, and too large for tin(II)."}, "notes": ["The parameters are for atoms at rest. Velocities are for the γ ray of 23.87 keV.", "The isomer shift is against CaSnO₃ or SnO₂, from the density at the nucleus by a straight line that is fitted to the measured shifts of 27 sites. How well it ranks similar crystals hasn't been tested.", "The values leave out spin–orbit coupling."], "values": {"sites": {"Sn": {"isomer_shift_mm_per_s": 1.56, "quadrupole_splitting_mm_per_s": 0}}}, "structure": {"cell": {"a": 6.233}, "sites": [["Li", "4a", 0, 0, 0], ["Rh", "4b", 0.5, 0.5, 0.5], ["Zn", "4c", 0.25, 0.25, 0.25], ["Sn", "4d", 0.75, 0.75, 0.75]], "relaxed_in": "r²SCAN", "starting_structure": "a calculated one from the Open Quantum Materials Database"}, "ground_state": {"method": "r²SCAN", "program": "dft", "energy_above_hull_meV_per_atom": 12, "magnetic_order": "none"}, "notes_on_the_results": {"notes": ["By Löwdin's projections, Sn's valence shell holds 1.43 s and 3.37 p electrons. These counts move charge from anions to cations, so they compare only between sites with like neighbours, and to about 0.03 electron. In a few test crystals an s electron was worth about +3.6 mm/s of shift, and a p electron −0.4."]}, "run_times": {"this_property": ["r²SCAN single point with electric field gradients, 2 runs (4 atoms): 12 s (19×19×19 k-mesh) and 44 s (25×25×25 k-mesh) on 4 vCPUs (Intel Xeon).", "r²SCAN single point (4 atoms, 15×15×15 k-mesh): 17 s on 4 vCPUs (Intel Xeon).", "Together these used 4.9 vCPU-minutes."]}}